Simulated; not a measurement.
{"conductor": "TaAs (TaAs type)", "space_group": "I4_1md (109)", "shape": "a free-standing wire along [100]", "atoms_in_the_bare_cut's_repeat": "Ta21As21", "nominal_diameter_nm_at_r²SCAN's_lattice": 1.64, "series": ["The wires of TaAs (TaAs type) along [100]"], "about": "The ballistic conductance counts the channels that are open along the current, with the atoms at rest. It's the most that this perfect periodic structure could pass, with ideal contacts, and isn't a resistivity: a real line conducts far less once it's longer than a mean free path, and roughness can scatter its surface's states most.", "method": "Plane-wave PAW DFT in VASP, in r²SCAN, PBEsol, RPBE and PBEsol+SOC, at 450 eV, with the datasets As and Ta_pv, about 11 Å of vacuum and no dipole correction. The structure is r²SCAN's, and in PBEsol and RPBE it's scaled evenly to that method's own bulk volume, without being relaxed again. PBEsol+SOC adds spin–orbit coupling to PBEsol's converged potential, without further self-consistency. The self-consistent run, which gives the work function, has a Gaussian smearing of 0.06 eV, and k-points that span 60 Å or more. In its fixed potential we took the bands and their slopes at 69 k-points in r²SCAN, on a mesh that is 3 times as fine near the Fermi level. Our own script then continued each level linearly across its cell of that mesh, found the chemical potential at 300 K, and averaged the number of open channels over the electrons' energies. The bulk's values are calculated likewise, along the same direction, with our tests' finer mesh and shorter step, which may still leave them a few per cent too high. The nominal diameter and cross-section are those of a cylinder that holds the conductor's atoms at the bulk's mean volume for an atom. The excess energy is at 0 K, over as much of the bulk crystal as its atoms make. 1 fΩ m² is 10⁻¹⁵ Ω m², and one quantum is 77.5 µS.", "structure_found_by": "Of the round cuts of about this diameter through the crystal, we took the one that breaks the fewest bonds for its girth and keeps near the formula, by a count of bonds and not by DFT. It keeps r²SCAN's bulk lattice along its axis, in the shortest repeat. PBEsol relaxed all its atoms, both as cut and from a shaken start with no symmetry. The shaken one ended no lower, to within 11 meV, so r²SCAN then relaxed the other. Longer repeats and other packings weren't searched, so it needn't be the lowest form, and a real wire might reconstruct or break up. r²SCAN's relaxation has 0.1 eV of smearing, and k-points that span 40 Å or more. With those it also tried a start with parallel moments and one with mixed signs. The cell is 0.009 eV lower with moments, so it was relaxed again with them, and the other methods start from those. Each method's final run also started from larger moments, whose state is taken, with no further relaxation, if it's over 3 meV lower. Another magnetic order may be lower still.", "tests": "Our sums gave free electrons' exact conductance within 1% in one, two and three dimensions, but they can miscount at a node or a small gap, usually upwards, unless the mesh there is very fine. Several metals' bulk conductances are within about 1% of those that a second code, our DFT code, gave by another method, and CoSi's and CuAl2's within 3%. A finer mesh moved most tested bulks' by at most about 1%. In six wires, of Cu, Ru, Mo, NiAl, CoSi and NbAs, a cutoff of 600 eV, 5 Å more vacuum or denser k-points in the self-consistent run moved r²SCAN's conductance by at most 1.3%, its excess energy by 0.2% and its work function by 0.09 eV (2%). Two other settings matter more. ", "lab_check": "The conductance hasn't been checked against measurements. The work functions missed our check, on 24 clean faces of ten elements, in films of 1.5 nm or more, against Derry, Kern and Worth's recommended values (as arXiv:1902.07811 quotes them). On average r²SCAN's were 0.28 eV (5.9%) off, PBEsol's 0.20 eV (4.2%) and RPBE's 0.41 eV (8.7%), mostly too low, where our mark was 5%. Their changes between faces were 38 to 43% off, against a mark of 35%, though about 89% had the right sign.", "doubts": ["Some of these results are doubtful; see the notes after them."], "results": {"r²SCAN": {"ballistic_conductance_along": {"[100]": {"in_quanta_of_2e2_over_h": 4.47, "per_area_of_the_cross_section_per_fOhm_m2": 0.164, "the_bulk's_per_fOhm_m2": 0.0381, "over_the_bulk's": 4.29, "quanta_with_the_chemical_potential_shifted_by_eV": {"-0.2": 3.98, "-0.1": 3.27, "+0.1": 4.48, "+0.2": 5.36}, "percent_in_the_up_spin": 50, "conductivity_over_the_bulk's_if_all_states_had_one_lifetime": 1.28}}, "density_of_states_at_the_chemical_potential_per_eV_and_atom_of_the_conductor": 0.439, "the_bulk's_density_of_states": 0.0314, "work_function_eV": 3.91, "excess_energy_eV_per_atom": 0.546, "excess_energy_per_nominal_surface_J_m2": 2.07, "moments_in_the_atoms'_spheres_muB": {"least": -0.05, "most": 0.17, "sum": 0.43}}, "PBEsol": {"lengths_scaled_by": 0.994, "ballistic_conductance_along": {"[100]": {"in_quanta_of_2e2_over_h": 4.87, "per_area_of_the_cross_section_per_fOhm_m2": 0.18, "the_bulk's_per_fOhm_m2": 0.0376, "over_the_bulk's": 4.79, "quanta_with_the_chemical_potential_shifted_by_eV": {"-0.2": 4.87, "-0.1": 4.36, "+0.1": 4.33, "+0.2": 4.45}, "conductivity_over_the_bulk's_if_all_states_had_one_lifetime": 1.42}}, "density_of_states_at_the_chemical_potential_per_eV_and_atom_of_the_conductor": 0.547, "the_bulk's_density_of_states": 0.0321, "work_function_eV": 4.02, "excess_energy_eV_per_atom": 0.589, "excess_energy_per_nominal_surface_J_m2": 2.26, "moments_in_the_atoms'_spheres_muB": "none"}, "RPBE": {"lengths_scaled_by": 1.0099, "ballistic_conductance_along": {"[100]": {"in_quanta_of_2e2_over_h": 4.84, "per_area_of_the_cross_section_per_fOhm_m2": 0.174, "the_bulk's_per_fOhm_m2": 0.0378, "over_the_bulk's": 4.6, "quanta_with_the_chemical_potential_shifted_by_eV": {"-0.2": 4.37, "-0.1": 4.24, "+0.1": 4.6, "+0.2": 4.42}, "percent_in_the_up_spin": 51, "conductivity_over_the_bulk's_if_all_states_had_one_lifetime": 1.45}}, "density_of_states_at_the_chemical_potential_per_eV_and_atom_of_the_conductor": 0.509, "the_bulk's_density_of_states": 0.0355, "work_function_eV": 3.81, "excess_energy_eV_per_atom": 0.464, "excess_energy_per_nominal_surface_J_m2": 1.72, "moments_in_the_atoms'_spheres_muB": {"least": -0.02, "most": 0.11, "sum": 0.24}}, "PBEsol+SOC": {"lengths_scaled_by": 0.994, "ballistic_conductance_along": {"[100]": {"in_quanta_of_2e2_over_h": 5.32, "per_area_of_the_cross_section_per_fOhm_m2": 0.197, "the_bulk's_per_fOhm_m2": 0.0291, "over_the_bulk's": 6.77, "quanta_with_the_chemical_potential_shifted_by_eV": {"-0.2": 4.5, "-0.1": 4.68, "+0.1": 3.51, "+0.2": 4.15}, "conductivity_over_the_bulk's_if_all_states_had_one_lifetime": 2.7}}, "density_of_states_at_the_chemical_potential_per_eV_and_atom_of_the_conductor": 0.54, "the_bulk's_density_of_states": 0.038}}, "agreement_on_the_conductance_per_area": {"[100]": {"range_across_methods_as_percent_of_their_mean": 19, "it_is": "above the bulk's in every method"}}, "inside_the_wire": {"about": "In r²SCAN. The shares of the conductance along [100] weigh each state by its projections on the atoms' spheres, which favour d orbitals.", "a_bond_joins_atoms_of_the_ideal_cut_within_A": 3.13, "percent_of_the_bulk's_bonds_lost": 14, "mean_change_in_a_bond's_length_percent": 0.7, "widest_distance_across_between_nuclei_A": 16.1, "percent_of_atoms_that_lost_a_bond": 40, "percent_of_the_conductance_on_those": 58}, "structure_in_r²SCAN": {"repeat_A": [[3.4446, 0.0, 0.0]], "currents'_directions": {"[100]": [1.0, 0.0, 0.0]}, "atoms_A": [["Ta", 0.0, 6.429, 11.383], ["As", 1.722, 8.144, 12.38], ["As", 1.722, 4.747, 12.427], ["As", 1.722, 6.407, 9.391], ["Ta", 1.722, 6.452, 14.368], ["Ta", 0.0, 9.84, 11.399], ["Ta", 0.0, 8.2, 8.401], ["As", 0.0, 8.135, 15.349], ["As", 1.722, 9.958, 9.439], ["Ta", 1.722, 9.897, 14.409], ["Ta", 0.0, 4.588, 8.412], ["Ta", 0.0, 3.03, 11.478], ["As", 0.0, 4.758, 15.365], ["As", 1.722, 11.53, 12.338], ["As", 1.722, 3.011, 9.554], ["Ta", 1.722, 2.977, 14.483], ["As", 0.0, 6.208, 6.198], ["Ta", 1.722, 8.016, 17.322], ["Ta", 0.0, 11.748, 8.523], ["As", 0.0, 11.743, 15.45], ["Ta", 1.722, 4.801, 17.325], ["As", 1.722, 1.413, 12.446], ["As", 0.0, 10.049, 6.36], ["Ta", 0.0, 13.362, 11.573], ["As", 0.0, 6.415, 18.53], ["Ta", 1.722, 8.113, 6.174], ["As", 1.722, 13.498, 9.564], ["Ta", 1.722, 13.219, 14.126], ["As", 0.0, 2.503, 6.67], ["Ta", 1.722, 4.339, 6.048], ["Ta", 0.0, 1.209, 8.95], ["As", 0.0, 1.018, 15.404], ["As", 0.0, 9.69, 18.726], ["Ta", 1.722, 10.756, 17.154], ["As", 0.0, 3.112, 18.707], ["Ta", 0.0, -0.39, 11.741], ["Ta", 1.722, 12.001, 6.132], ["As", 1.722, 15.187, 12.681], ["Ta", 1.722, 2.044, 17.142], ["As", 1.722, -0.608, 9.667], ["Ta", 1.722, -0.46, 13.974], ["As", 0.0, 13.762, 6.605]], "their_moments_muB": [0.0, 0.0, 0.0, 0.01, 0.0, 0.0, -0.02, 0.0, 0.0, 0.01, -0.04, 0.0, 0.0, 0.0, 0.0, 0.0, 0.0, 0.0, -0.02, 0.0, 0.0, 0.0, 0.0, 0.0, 0.0, 0.12, 0.0, 0.1, -0.01, 0.18, 0.07, 0.0, 0.0, 0.01, 0.0, 0.01, 0.04, 0.0, 0.0, -0.01, -0.01, 0.0]}, "notes_on_the_results": {"doubts": ["An atom moved by 0.9 Å from the ideal cut, so this has partly rebuilt itself, and may no longer have the named faces or the crystal's packing.", "It has moments in r²SCAN, unlike the bulk in these runs. r²SCAN tends to overestimate a metal's moments, so they may be too large or spurious.", "The methods differ by over half on the largest moment, which is part of their spread.", "Its moments gain only 9 meV, on few k-points, and weren't checked on denser ones, which removed some such gains in other wires."]}, "run_times": ["r²SCAN relaxation of a bulk crystal, in VASP, 2 runs (4 atoms): 40 to 210 s each on 16 vCPUs (AMD EPYC, Intel Xeon).", "r²SCAN bands of a bulk crystal, in VASP (4 atoms): 4,502 s on 32 vCPUs (Intel Xeon).", "PBEsol relaxation of a bulk crystal, in VASP, 2 runs (4 atoms): 20 to 116 s each on 16 vCPUs (AMD EPYC).", "PBEsol bands of a bulk crystal, in VASP (4 atoms): 2,964 s on 32 vCPUs (AMD EPYC).", "RPBE relaxation of a bulk crystal, in VASP, 2 runs (4 atoms): 23 to 119 s each on 16 vCPUs (AMD EPYC).", "RPBE bands of a bulk crystal, in VASP (4 atoms): 3,345 s on 32 vCPUs (AMD EPYC).", "PBEsol bands with spin–orbit coupling of a bulk crystal, in VASP (4 atoms): 20,873 s on 32 vCPUs (Intel Xeon).", "PBEsol relaxation of a wire, in VASP, which ended unfinished, 2 runs (42 atoms): 8,067 to 11,425 s each on 32 vCPUs (Intel Xeon).", "PBEsol relaxation of a wire, in VASP, 2 runs (42 atoms): 1,077 to 1,473 s each on 32 vCPUs (AMD EPYC).", "r²SCAN relaxation of a wire, in VASP, 2 runs (42 atoms): 2,686 to 4,903 s each on 32 vCPUs (Intel Xeon).", "r²SCAN single point of a wire, in VASP, 3 runs (42 atoms): 2,032 to 2,912 s each on 32 vCPUs (AMD EPYC).", "r²SCAN bands of a wire, in VASP (42 atoms): 11,126 s on 32 vCPUs (AMD EPYC).", "r²SCAN single point of a bulk crystal, in VASP (4 atoms): 220 s on 16 vCPUs (AMD EPYC).", "PBEsol bands of a wire, in VASP (42 atoms): 8,219 s on 32 vCPUs (AMD EPYC).", "PBEsol single point of a wire, in VASP (42 atoms): 1,498 s on 32 vCPUs (AMD EPYC).", "PBEsol single point of a bulk crystal, in VASP (4 atoms): 96 s on 16 vCPUs (Intel Xeon).", "RPBE bands of a wire, in VASP (42 atoms): 10,558 s on 32 vCPUs (Intel Xeon).", "RPBE single point of a wire, in VASP (42 atoms): 1,349 s on 32 vCPUs (AMD EPYC).", "RPBE single point of a bulk crystal, in VASP (4 atoms): 68 s on 16 vCPUs (AMD EPYC).", "PBEsol bands with spin–orbit coupling of a wire, in VASP (42 atoms): 17,031 s on 32 vCPUs (AMD EPYC)."]}